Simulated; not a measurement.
{"formula": "TaWO5", "space_group": "C2/c", "property": "surface energy and band edges", "of": {"face": "(1 1 -2)", "terminations": ["O, with O at 0.69 Å, O at 1.14 Å and Ta2W2O4 at 1.79 Å beneath it as cut", "O, with O at 0.69 Å, O at 1.14 Å and Ta2W2O4 at 1.79 Å beneath it as cut"]}, "method": {"name": "r²SCAN+U (U = 3 eV on W) on a slab, with HSE06 for the band edges that are marked so", "program": "dft", "known_error": "Magnets with a gap are untested, and on ten faces of other crystals ionisation energies were on average 0.8 eV too low in r²SCAN and 0.4 eV off in HSE06, and up to 1.7 and 1.1 too low. No slab in those tests had a U."}, "notes": ["Those differ slightly, which adds to the error of any difference between the runs, and can by itself fail a check.", "The slab was started in the crystal's magnetic order, and no other was tried at the face.", "The band edges are the crystal's own, and leave out the face's states in the gap, which either side may hold.", "The moments are sizes, for each element's outermost atoms, however deep those lie. Each is within a sphere whose radius is about 0.4 of its atom's shortest bond, so a change in that bond at the face changes the value by that alone.", "The cut isn't flat, but goes round some atoms.", "The slab's two sides end in the same planes, but their atoms may lie differently, so its energy and stress are their means, and any pair of numbers has one for each.", "The slab is bare and stoichiometric. A learned potential (PET-OMat) chose its cut and starting positions, from which r²SCAN+U relaxed it, with its middle held. A reconstruction may have been missed.", "The values leave out spin–orbit coupling.", "The remaining notes are on the crystal's structure and ground state.", "The gap in r²SCAN+U may be too narrow, but a U on Mo or W can also open a gap in a crystal that is really a metal.", "The magnetic orders were compared without spin–orbit coupling, which is strong on W, and can change which is lowest.", "r²SCAN+U can choose the wrong magnetic order, or give one to a crystal that really has none.", "A U can give moments to a compound with one d electron that really has none, as it does the metal SrVO₃, and VO₂, whose ions really pair."], "caution": "Some of these results are doubtful; see the notes after them.", "structure": {"cell": {"a": 8.41, "b": 6.267, "c": 7.117, "beta": 114.77}, "sites": [["Ta", "4e", 0, 0.4714, 0.25], ["W", "4a", 0, 0, 0], ["O", "4e", 0, 0.1437, 0.25], ["O", "8f", 0.0148, 0.3159, 0.9545], ["O", "8f", 0.244, 0.0287, 0.6309]], "relaxed_in": "r²SCAN+U (U = 3 eV on W)", "starting_structure": "a calculated one from the Alexandria database", "slab": {"atoms": 168, "thickness_A": 18.6, "surface_cell": {"a": 10.49, "b": 10.51, "gamma": 86.7}}}, "values": {"mean_surface_energy_J_per_m2": 0.79, "ionisation_energy_eV": [6.91, 7.09], "electron_affinity_eV": [5.19, 5.38], "ionisation_energy_hse06_eV": [6.61, 6.8], "electron_affinity_hse06_eV": [5.19, 5.38], "filled_surface_states_above_valence_top_eV": 1.02, "mean_tensile_surface_stress_averaged_over_directions_N_per_m": 2.6, "outer_atoms_move_out_from_slab_middle_A": [{"O": {"least": -0.6, "greatest": -0.17}}, {"O": -0.2}], "moment_within_spheres_of_topmost_atoms_μB": [{"W": 0.33}, {"W": 0.33}], "their_moment_within_spheres_in_the_crystal_μB": [{"W": 0.41}, {"W": 0.41}]}, "ground_state": {"method": "r²SCAN+U", "program": "dft", "energy_above_hull_meV_per_atom": 29, "magnetic_order": "antiferromagnetic"}, "notes_on_the_results": {"notes": ["Relaxing forms new W–O bonds of 1.70 Å in place of severed ones.", "It moves O atoms by up to 2.7 Å, so the values are of a face that has rearranged, and may no longer end as it was cut.", "The surface energy isn't converged with thickness, or else the two slabs' spins or orbitals are in different states: a thinner slab gives 1.03 J/m².", "In HSE06 the crystal and the slab may have their open shells in different states, so its band edges are less sure.", "The surface stress isn't converged with thickness: a thinner slab gives 3.9 N/m.", "The cut breaks 7.3 Ta–O (2.37 Å) and 7.3 W–O (1.99 to 2.02 Å) bonds per nm², for the two new faces together.", "In the slab's middle, the orbitals that have a U started from the crystal's own filling. Near its faces they went on from a thinner slab's, which had started from that too. The free atoms were slightly shaken. Some or all of the outer W ions ended in another filling than the crystal's. The outer ions' other fillings weren't searched, and one may lie lower.", "Another cut of this face, which the learned potential puts about as low or lower, wasn't calculated to the end or failed a check."]}, "run_times": {"this_property": ["The learned potential PET-OMat, first guess at the structure, which DFT may not use (28 atoms): 13 s on 4 vCPUs (AMD EPYC).", "The learned potential PET-OMat, screening and relaxations of candidate slabs, 4 runs: from 2.3 min (at most 96 atoms, 1 face) to 16 min (at most 200 atoms, 6 faces) on 16 vCPUs, summing to 34 min.", "r²SCAN+U relaxation in a fixed cell, 10 runs (spin-polarised): from 48 s (28 atoms, 32 k-points, 7 steps) to 7.6 min (84 atoms, 12 k-points, cell with vacuum, 11 steps) on 16 vCPUs (AMD EPYC), summing to 34 min.", "r²SCAN+U relaxation in a fixed cell, 2 runs (spin-polarised, cell with vacuum): 9.0 min (112 atoms, 16 k-points, 8 steps) and 31 min (168 atoms, 9 k-points, 16 steps) on 32 vCPUs (AMD EPYC).", "r²SCAN+U single point, 17 runs (spin-polarised): from 16 s (28 atoms, 48 k-points) to 6.3 min (168 atoms, 9 k-points, cell with vacuum) on 16 vCPUs (AMD EPYC), summing to 35 min.", "r²SCAN+U single point, 3 runs (spin-polarised, cell with vacuum): from 10 min (112 atoms, 36 k-points) to 63 min (140 atoms, 42 k-points) on 32 vCPUs, summing to 88 min.", "r²SCAN+U single point with band energies, 3 runs (spin-polarised, cell with vacuum): from 4.8 min (84 atoms, 20 k-points, bands at 20 k-points) to 14 min (168 atoms, 9 k-points, bands at 14 k-points) on 16 vCPUs (AMD EPYC), summing to 29 min.", "r²SCAN+U single point with band energies (28 atoms, 24 k-points, bands at 1 k-point, spin-polarised): 28 s on 4 vCPUs (AMD EPYC).", "HSE06 single point with band energies (28 atoms, 24 k-points, bands at 5 k-points, spin-polarised): 1.8 min on 16 vCPUs (AMD EPYC).", "PBEsol+U single point, 2 runs (28 atoms, 8 k-points, spin-polarised): 14 s each on 4 vCPUs (AMD EPYC).", "PBEsol+U search for the lowest filling of the orbitals (28 atoms, 8 k-points, spin-polarised, light settings): 77 s on 4 vCPUs (AMD EPYC).", "HSE06 single point with band energies (28 atoms, 24 k-points, bands at 5 k-points, spin-polarised): 5.4 min on 16 vCPUs (AMD EPYC).", "HSE06 single point, 2 runs (4 k-points, spin-polarised, cell with vacuum): 88 min (84 atoms) and 2.7 h (112 atoms) on 32 vCPUs.", "HSE06 single point (56 atoms, 6 k-points, spin-polarised, cell with vacuum): 44 min on 16 vCPUs (AMD EPYC).", "r²SCAN+U relaxation in a fixed cell (112 atoms, 4 k-points, spin-polarised, cell with vacuum, 17 steps): 1.8 h on 16 vCPUs (AMD EPYC).", "r²SCAN+U single point, 2 runs (84 atoms, 12 k-points, spin-polarised, cell with vacuum): 16 to 21 min each on 16 vCPUs (AMD EPYC).", "r²SCAN+U single point (140 atoms, 9 k-points, spin-polarised, cell with vacuum): 30 min on 32 vCPUs (AMD EPYC).", "Together these used 304 vCPU-hours.", "These runs were for 6 cuts of its faces together."]}}